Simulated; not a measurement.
{"formula": "Ca2SiSe4", "space_group": "Pnma", "property": "lattice thermal conductivity", "of": {"temperature_K": 600}, "method": {"name": "the phonons' Boltzmann equation with three-phonon, four-phonon and isotope scattering, and wave-like tunnelling between branches, on forces from r²SCAN+rVV10", "program": "The DFT code, phono3py 4.13 and FourPhonon 1.3, with our own scripts for the force constants", "known_error": "In our test of r²SCAN near 300 K on 44 crystals that are bonded in three dimensions, it lay typically 13% above single crystals' measured values and 50% above polycrystals', and one in ten was off by a factor of 2."}, "notes": ["The crystal is taken as perfectly ordered, and any mixing of its elements on one kind of site, as in a solid solution, would usually lower the conductivity, and greatly if their masses differ widely.", "The conductivity is a mean over directions, for the perfect lattice as it is at 0 K, whether or not that survives to this temperature.", "The force constants were fitted to the forces in 50 randomly displaced supercells, with Born charges found by perturbation theory with r²SCAN.", "The strongest bonds set the cubic forces' share, which says little of a loosely held atom.", "The carriers' medians are weighted by the heat that each mode carries, and that of the free path needn't be the product of the other two. These medians follow whichever modes still carry the heat, so more scattering can raise them.", "Branches are counted from the lowest at each wavevector.", "The phonons' mesh has 189 wavevectors, and a listed mode's share of the heat is that of all its equivalent wavevectors together. The modes nearest Γ also stand for the longer waves that the mesh misses, so their shares, and those of the lowest frequencies, depend on the mesh. The four-phonon rates are sampled at random, so the lifetime and share of a mode that is scattered mostly that way can be far off.", "Tunnelling between branches is in the conductivity, and is left out of the shares of the heat and of the medians.", "An element's sites are numbered in the order in which the structure lists them.", "Wavevectors q are in the reciprocal axes of the conventional cell.", "The remaining notes are on the crystal's structure and ground state.", "The gap in r²SCAN+rVV10 is typically 20 to 30% too narrow, by our tests."], "caution": "The crystal's structure or ground state is in some doubt; see the notes after the results.", "values": {"conductivity_W_per_m_K": 1.2, "conductivity_by_axis_W_per_m_K": {"a": 0.86, "b": 1.2, "c": 1.6}, "isotopically_pure_conductivity_W_per_m_K": 1.2, "conductivity_in_100_nm_grains_W_per_m_K": 1.0, "conductivity_by_axis_within_one_100_nm_grain_W_per_m_K": {"a": 0.71, "b": 0.99, "c": 1.4}, "frequency_below_which_heat_is_carried_in_100_nm_grains_cm-1": {"50%": 42, "90%": 121}, "percent_of_heat_by_the_lowest_three_branches_in_100_nm_grains": 42, "lattice_thermal_diffusivity_mm2_per_s": 0.85, "isochoric_heat_capacity_MJ_per_m3_K": 1.45, "heat_carriers": {"median_free_path_nm": 14, "median_speed_km_per_s": 1.8, "median_lifetime_ps": 7.9, "percent_of_heat_capacity_that_carries_half_the_heat": 1.0}, "frequency_below_which_heat_is_carried_cm-1": {"50%": 35, "90%": 110}, "percent_of_heat_by_frequency_cm-1": {"0 to 20": 15, "20 to 40": 41, "40 to 60": 16, "60 to 80": 10, "80 to 100": 6, "100 to 120": 4, "120 to 140": 3, "140 to 160": 2, "over 160": 4}, "percent_of_heat_by_branch": {"1": 18, "2": 21, "3": 11, "4": 10, "5": 3, "6": 2, "7 to 84": 37}, "modes_that_carry_the_most_heat": [{"branch": 2, "at": "q = (1/3, 1/7, 1/9)", "equivalent_wavevectors": 8, "frequency_cm-1": 25, "speed_km_per_s": 2.0, "lifetime_ps": 26, "percent_of_heat": 3.7}, {"branch": 3, "at": "q = (0, 0, 1/9)", "equivalent_wavevectors": 2, "frequency_cm-1": 27, "speed_km_per_s": 4.6, "lifetime_ps": 17, "percent_of_heat": 3.2}, {"branch": 3, "at": "q = (0, 1/7, 0)", "equivalent_wavevectors": 2, "frequency_cm-1": 23, "speed_km_per_s": 3.9, "lifetime_ps": 24, "percent_of_heat": 3.2}, {"branch": 2, "at": "q = (0, 1/7, 1/9)", "equivalent_wavevectors": 4, "frequency_cm-1": 18, "speed_km_per_s": 2.2, "lifetime_ps": 35, "percent_of_heat": 2.8}, {"branch": 4, "at": "q = (0, 1/7, 1/9)", "equivalent_wavevectors": 4, "frequency_cm-1": 35, "speed_km_per_s": 4.1, "lifetime_ps": 9.6, "percent_of_heat": 2.6}, {"branch": 2, "at": "q = (1/3, 0, 1/9)", "equivalent_wavevectors": 4, "frequency_cm-1": 21, "speed_km_per_s": 2.0, "lifetime_ps": 30, "percent_of_heat": 2.5}, {"branch": 1, "at": "q = (0, 1/7, 0)", "equivalent_wavevectors": 2, "frequency_cm-1": 11, "speed_km_per_s": 1.9, "lifetime_ps": 72, "percent_of_heat": 2.3}, {"branch": 4, "at": "q = (1/3, 1/7, 0)", "equivalent_wavevectors": 4, "frequency_cm-1": 35, "speed_km_per_s": 2.8, "lifetime_ps": 12, "percent_of_heat": 1.9}], "heat_capacity_weighted_anharmonic_linewidth_percent_of_frequency": 3.8, "cubic_forces_at_classical_thermal_displacements_percent_of_harmonic": 27, "four_phonon_percent_of_heat_carrying_phonons_scattering": 18, "tunnelling_percent_of_conductivity": 21}, "structure": {"cell": {"a": 14.038, "b": 8.527, "c": 6.521}, "sites": [["Ca", "4a", 0, 0, 0], ["Ca", "4c", 0.2275, 0.25, 0.4767], ["Si", "4c", 0.4074, 0.25, 0.9005], ["Se", "4c", 0.0586, 0.25, 0.7297], ["Se", "4c", 0.4085, 0.25, 0.2464], ["Se", "8d", 0.1702, 0.5399, 0.2606]], "relaxed_in": "r²SCAN+rVV10", "starting_structure": "a calculated one from the Materials Project"}, "ground_state": {"method": "r²SCAN+rVV10", "program": "dft", "energy_above_hull_meV_per_atom": 8, "magnetic_order": "none"}, "notes_on_the_results": {"notes": ["The conductivity would be 20% higher without four-phonon scattering, and 1% lower in the relaxation-time approximation.", "Our own correction for the longest sound waves, which phono3py's mesh samples poorly, gives 11% of the conductivity.", "The grains' walls are taken to scatter every phonon. The conductivity in grains includes 0.26 W/(m K) of tunnelling, which was calculated again with the walls' scattering added to the modes' widths. The values by axis within one grain include tunnelling.", "Tunnelling isn't calculated again for the mean values without four-phonon scattering and with one isotope of each element, but is held at 0.26 W/(m K).", "By the fitted force constants, the lowest optical mode at Γ is 31 cm⁻¹, with 74% of its kinetic energy on Se (48% on Se1 and 19% on Se3) and 23% on Ca (21% on Ca1); and the lowest mode of the waves that double the cell, at q = (1/2, 0, 0), is 22 cm⁻¹, moving the atoms mostly along b, with 75% of its kinetic energy on Se (30% on Se3 and 27% on Se1) and 19% on Ca (12% on Ca1). Under 40 cm⁻¹ the fit can be off by tens of cm⁻¹, and can hide a weak instability. A mode can be low because its atoms are heavy, so these shares needn't show which atom is held most loosely.", "A separate calculation of its harmonic spectrum, by frozen waves, found no imaginary mode at its own wavevectors.", "The remaining notes are on the crystal's structure and ground state.", "Learned potentials relaxed some other structures of this formula and put them higher, and DFT didn't calculate them, so one may still be lower."]}, "run_times": {"this_property": ["Drawing of randomly displaced supercells: 2 s on 4 vCPUs (AMD EPYC).", "r²SCAN+rVV10 single point, 54 runs: from 19 s (84 atoms, 3 k-points) to 96 s (140 atoms, 2×2×2 k-mesh) on 16 vCPUs (AMD EPYC), summing to 33 min.", "r²SCAN DFPT permittivity and Born charges with their ground state (28 atoms, 24 k-points, further k-points of its own for the field's response): 1.9 min on 16 vCPUs (AMD EPYC).", "phono3py and FourPhonon, phonon Boltzmann transport with three-phonon scattering and randomly sampled four-phonon processes, after a fit of force constants to given forces (28 atoms, 189 three-phonon q-points): 5.9 min on 16 vCPUs (AMD EPYC).", "Together these used 11 vCPU-hours."]}}